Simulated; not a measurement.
{"material": "amorphous Ta₀.₉Sr₀.₁O₂.₃₅ on GaN", "family": "amorphous insulators on GaN and silicon carbide", "design": {"channel": "GaN", "host": "Ta", "guest": "Sr", "share": 0.1, "nitrogen": 0}, "what": "one cell of amorphous Ta₀.₉Sr₀.₁O₂.₃₅", "formula": "Sr3Ta26O68", "method": "Quenched from the melt with the learned potential PET-MAD, which also gave the vibrations, and relaxed with its cell in r²SCAN (our DFT code). The gap with vibrations is from one snapshot, so its difference from the gap at rest is noisy. A gap is at Γ. It passes over one filled level for every 20 anions, and up to as many empty ones that are spread over fewer than ten atoms. The optical permittivity is from r²SCAN in VASP.", "check_against_measurements": {"summary": "Barriers for holes were compared with 18 photoemission values from three groups, mostly of simple oxides on GaN. A change of insulator within one group's values was 0.63 eV off, against 1.03 eV for predicting no change, but among the metal oxides alone it was hardly better than predicting no change. Barriers for electrons failed the same check (1.6 eV off, no better than no change), and oxynitrides, the interface's own dipole and the other properties are unchecked.", "properties": {"barrier for holes": {"bar": "missed, with an error in a change of 0.63 eV, where 0.5 was allowed and predicting no change gives 1.03", "least_change_taken_as_resolved": "0.65 eV"}}, "failed": {"barrier for electrons": "an error in a change of 1.63 eV, against a bar of 0.50 and 1.60 for predicting no change"}}, "known_limit": "Against 12 measured cases on GaN and SiC, ten of this method's conduction edges were within about 0.8 eV, as often high as low. MgO's was about 3 eV too low, and that of an oxide of Al and Ti 1.5 eV too high. So a change in the barrier for electrons between insulators was no better than predicting none.", "caveats": ["By our own rule, a cell is partly crystallised if its cations' strongest Bragg peak is over half a perfect crystal's. Glassy ones have 0.15 to 0.4 of it, and some lie between.", "The hybrid's gaps of these glasses can miss those of real films by about 2 eV either way. Silica's is 9.9 eV against a measured 8.9 (Afanas'ev and Stesmans, 2000), and MgO's barriers on GaN are 2.3 eV for holes and 0.1 for electrons, against a measured 1.2 and 2.8 (Supardan and colleagues, 2019)."], "quench_ps": 13.8, "partly_crystallised": false, "density_g_cm3": 6.6, "optical_permittivity_zz": 3.587, "gap_ev": {"r2scan": 4.033, "hse06": 5.103, "dielectric_dependent_pbe0": 6.137, "dielectric_dependent_pbe0_with_vibrations": 5.928}, "cations": {"Sr": {"anions_around": 6.667, "median_bond_angstrom": 2.578}, "Ta": {"anions_around": 5.5, "median_bond_angstrom": 1.943}}, "largest_force_left_ev_angstrom": 0.034, "structure_from_learned_potential": {"lattice_angstrom": [[11.496, 0.0, 0.0], [0.0, 11.496, 0.0], [0.0, 0.0, 11.496]], "sites_fractional": [["O", 0.1291, 0.6793, 0.6858], ["Ta", 0.7101, 0.0018, 0.441], ["Sr", 0.8505, 0.4337, 0.7068], ["Sr", 0.4867, 0.1529, 0.5647], ["O", 0.3185, 0.75, 0.6104], ["O", 0.6952, 0.2887, 0.7335], ["O", 0.3318, 0.9953, 0.5522], ["Ta", 0.6232, 0.5681, 0.4555], ["O", 0.5092, 0.9058, 0.6511], ["Ta", 0.9501, 0.8627, 0.3989], ["O", 0.0263, 0.1136, 0.9219], ["O", 0.2115, 0.052, 0.3565], ["Ta", 0.5168, 0.9382, 0.825], ["O", 0.5697, 0.7807, 0.844], ["O", 0.0446, 0.6172, 0.2097], ["O", 0.7243, 0.5748, 0.8522], ["O", 0.5632, 0.3992, 0.2134], ["Ta", 0.6276, 0.0809, 0.0753], ["O", 0.1641, 0.2418, 0.0451], ["O", 0.8806, 0.7922, 0.2434], ["O", 0.3154, 0.6269, 0.8483], ["Ta", 0.569, 0.2616, 0.8194], ["O", 0.7243, 0.6345, 0.3481], ["Ta", 0.2562, 0.7586, 0.7856], ["O", 0.5662, 0.9343, 0.4249], ["Ta", 0.9461, 0.3058, 0.265], ["Ta", 0.4027, 0.4037, 0.3044], ["O", 0.7949, 0.0713, 0.0747], ["O", 0.8228, 0.8262, 0.0077], ["O", 0.1151, 0.3572, 0.284], ["O", 0.5346, 0.4155, 0.8892], ["O", 0.2989, 0.4996, 0.6506], ["O", 0.6685, 0.4074, 0.4304], ["O", 0.9802, 0.2687, 0.4316], ["Ta", 0.2385, 0.9189, 0.2636], ["Ta", 0.9808, 0.8318, 0.9367], ["O", 0.6764, 0.1583, 0.4182], ["O", 0.5349, 0.7111, 0.5026], ["O", 0.6914, 0.9724, 0.8194], ["Ta", 0.206, 0.5997, 0.5694], ["O", 0.0154, 0.2971, 0.7218], ["O", 0.7526, 0.7804, 0.6929], ["O", 0.2025, 0.2183, 0.5211], ["Ta", 0.0855, 0.097, 0.0773], ["Ta", 0.2446, 0.3812, 0.0642], ["Ta", 0.8808, 0.6169, 0.2869], ["Ta", 0.8163, 0.9169, 0.1417], ["O", 0.8887, 0.0852, 0.6892], ["O", 0.7821, 0.2837, 0.2368], ["Ta", 0.1271, 0.3462, 0.4484], ["O", 0.9515, 0.7027, 0.4269], ["O", 0.1427, 0.8227, 0.8861], ["O", 0.4727, 0.279, 0.3861], ["O", 0.6578, 0.9254, 0.1605], ["O", 0.1337, 0.499, 0.0293], ["Ta", 0.4404, 0.8413, 0.5182], ["Ta", 0.9683, 0.5215, 0.0271], ["O", 0.143, 0.0713, 0.689], ["O", 0.0878, 0.4848, 0.5336], ["O", 0.2809, 0.4133, 0.4151], ["O", 0.3526, 0.3134, 0.1705], ["O", 0.2204, 0.014, 0.1241], ["O", 0.2587, 0.7675, 0.1709], ["Ta", 0.6358, 0.289, 0.3136], ["O", 0.0017, 0.1527, 0.2021], ["Ta", 0.2007, 0.6381, 0.2442], ["O", 0.9814, 0.671, 0.9485], ["O", 0.0945, 0.8582, 0.3007], ["O", 0.9599, 0.3794, 0.1223], ["O", 0.6881, 0.0339, 0.5995], ["O", 0.5078, 0.1103, 0.7772], ["O", 0.8396, 0.9833, 0.3206], ["O", 0.0586, 0.9464, 0.4996], ["O", 0.517, 0.9975, 0.9829], ["O", 0.8369, 0.5752, 0.1288], ["O", 0.3573, 0.8834, 0.8187], ["Ta", 0.1861, 0.0522, 0.5244], ["Ta", 0.6481, 0.6641, 0.7517], ["Sr", 0.692, 0.4323, 0.0338], ["O", 0.5039, 0.5797, 0.7266], ["O", 0.3531, 0.8617, 0.3681], ["O", 0.9055, 0.4656, 0.3345], ["O", 0.478, 0.5345, 0.378], ["O", 0.6952, 0.5696, 0.6045], ["O", 0.3166, 0.3984, 0.9234], ["O", 0.6296, 0.2159, 0.9712], ["Ta", 0.4037, 0.4698, 0.7895], ["Ta", 0.0179, 0.1462, 0.76], ["O", 0.4422, 0.3255, 0.7127], ["Ta", 0.7927, 0.9402, 0.7008], ["O", 0.2196, 0.6503, 0.4051], ["O", 0.0006, 0.9408, 0.0694], ["O", 0.8329, 0.8986, 0.5184], ["O", 0.2959, 0.5166, 0.1909], ["O", 0.5778, 0.1567, 0.205], ["O", 0.8981, 0.4412, 0.9137], ["O", 0.9298, 0.8924, 0.7979]]}, "structure_after_r2scan": {"lattice_angstrom": [[11.95, 0.126, -0.056], [0.126, 11.419, -0.142], [-0.056, -0.142, 11.168]], "sites_fractional": [["O", 0.1383, 0.6906, 0.6739], ["Ta", 0.7001, 0.9994, 0.4473], ["Sr", 0.8336, 0.4362, 0.7068], ["Sr", 0.4508, 0.1599, 0.5614], ["O", 0.3246, 0.7489, 0.6034], ["O", 0.6851, 0.2997, 0.7424], ["O", 0.31, 0.9844, 0.5518], ["Ta", 0.6247, 0.5742, 0.4512], ["O", 0.4935, 0.9147, 0.6489], ["Ta", 0.9415, 0.8734, 0.4011], ["O", 0.0176, 0.1208, 0.9226], ["O", 0.2048, 0.0462, 0.3478], ["Ta", 0.5061, 0.947, 0.8274], ["O", 0.5605, 0.7899, 0.8495], ["O", 0.0336, 0.6146, 0.2196], ["O", 0.713, 0.5785, 0.8606], ["O", 0.5825, 0.3855, 0.2084], ["Ta", 0.6342, 0.0766, 0.0668], ["O", 0.1713, 0.2327, 0.0486], ["O", 0.8796, 0.7902, 0.245], ["O", 0.3121, 0.6359, 0.8521], ["Ta", 0.562, 0.2685, 0.823], ["O", 0.7292, 0.6368, 0.3505], ["Ta", 0.257, 0.7673, 0.7823], ["O", 0.5556, 0.9426, 0.4222], ["Ta", 0.9608, 0.309, 0.2742], ["Ta", 0.4278, 0.3953, 0.2885], ["O", 0.7956, 0.0638, 0.0664], ["O", 0.8331, 0.8118, 0.0001], ["O", 0.1279, 0.3729, 0.2768], ["O", 0.5206, 0.4202, 0.9014], ["O", 0.3072, 0.5055, 0.6443], ["O", 0.6774, 0.4118, 0.4342], ["O", 0.0252, 0.2561, 0.4287], ["Ta", 0.2236, 0.9034, 0.2565], ["Ta", 0.9857, 0.8264, 0.9322], ["O", 0.6871, 0.1606, 0.4379], ["O", 0.5335, 0.716, 0.4974], ["O", 0.6812, 0.9792, 0.8392], ["Ta", 0.2183, 0.6072, 0.5582], ["O", 0.9921, 0.302, 0.7232], ["O", 0.7378, 0.7841, 0.7011], ["O", 0.2337, 0.2167, 0.5227], ["Ta", 0.0857, 0.0937, 0.0745], ["Ta", 0.2521, 0.3711, 0.0668], ["Ta", 0.8868, 0.6189, 0.3019], ["Ta", 0.8165, 0.9101, 0.1339], ["O", 0.8685, 0.0882, 0.6999], ["O", 0.8042, 0.2761, 0.2594], ["Ta", 0.1609, 0.348, 0.4417], ["O", 0.9479, 0.711, 0.4383], ["O", 0.1401, 0.8327, 0.8766], ["O", 0.4943, 0.2745, 0.3815], ["O", 0.6635, 0.9139, 0.1412], ["O", 0.1422, 0.5032, 0.0661], ["Ta", 0.436, 0.8459, 0.5082], ["Ta", 0.9692, 0.5221, 0.0398], ["O", 0.1254, 0.0847, 0.6833], ["O", 0.1117, 0.4822, 0.5283], ["O", 0.3085, 0.3963, 0.404], ["O", 0.372, 0.2991, 0.1525], ["O", 0.211, 0.9954, 0.1136], ["O", 0.237, 0.7479, 0.1594], ["Ta", 0.6562, 0.2832, 0.3222], ["O", 0.0087, 0.1511, 0.2042], ["Ta", 0.1929, 0.6093, 0.2183], ["O", 0.0042, 0.6656, 0.9574], ["O", 0.0842, 0.8578, 0.302], ["O", 0.9676, 0.3723, 0.1222], ["O", 0.6727, 0.0227, 0.6103], ["O", 0.5005, 0.1176, 0.7769], ["O", 0.8274, 0.9824, 0.3212], ["O", 0.042, 0.9686, 0.4932], ["O", 0.5054, 0.0076, 0.989], ["O", 0.8402, 0.5717, 0.1338], ["O", 0.3536, 0.8917, 0.8228], ["Ta", 0.1778, 0.0595, 0.5179], ["Ta", 0.6379, 0.6684, 0.7584], ["Sr", 0.6954, 0.4438, 0.0309], ["O", 0.4999, 0.5843, 0.7348], ["O", 0.3457, 0.8546, 0.3574], ["O", 0.9134, 0.4641, 0.3497], ["O", 0.4906, 0.532, 0.3661], ["O", 0.686, 0.5749, 0.6087], ["O", 0.3029, 0.3999, 0.916], ["O", 0.6276, 0.2195, 0.9746], ["Ta", 0.3987, 0.4779, 0.7928], ["Ta", 0.9998, 0.1505, 0.7577], ["O", 0.441, 0.3329, 0.7113], ["Ta", 0.7798, 0.9427, 0.7161], ["O", 0.219, 0.6347, 0.385], ["O", 0.9967, 0.9388, 0.0653], ["O", 0.825, 0.9023, 0.5243], ["O", 0.3179, 0.5028, 0.1852], ["O", 0.6064, 0.1459, 0.2115], ["O", 0.8963, 0.4526, 0.9174], ["O", 0.9239, 0.8872, 0.7937]]}, "run_times": ["r²SCAN and HSE06 on the channel's crystal in our DFT code (4 atoms): 11 s on 16 vCPUs (Intel Xeon).", "melt, quench and vibrations of the glass with PET-MAD, 6 runs (97 atoms): 2,061 to 2,220 s each on 4 vCPUs (AMD EPYC).", "r²SCAN relaxation of the glass in our DFT code, 6 runs (97 atoms): 237 to 556 s each on 16 vCPUs (AMD EPYC, Intel Xeon).", "levels of the glass in our DFT code, once with HSE06 and twice with dielectric-dependent PBE0, 6 runs (97 atoms): 220 to 418 s each on 16 vCPUs (AMD EPYC, Intel Xeon).", "melt and quench of the insulator on the channel with PET-MAD, 10 runs (281 atoms): 692 to 2,181 s each on 16 vCPUs (AMD EPYC, Intel Xeon).", "r²SCAN relaxation of the stack in our DFT code, 10 runs (371 atoms): 434 to 708 s each on 16 vCPUs (AMD EPYC, Intel Xeon)."]}